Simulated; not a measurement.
{"formula": "Sr2ZnGe2O7", "space_group": "P-42_1m", "property": "vacancy", "of": {"defect": "Ge vacancy", "charge": 0}, "method": {"name": "r²SCAN supercell, relaxed in a fixed cell", "program": "dft", "known_error": "In 25 pure metals the vacancy's energy was 0.3 eV from the measured one on average and up to 1.1 eV off, and five vacancies other than O's in compounds with a gap were 0.2 to 1.1 eV too low; no alloy or metallic compound was checked, and of magnetic compounds only two oxides, whose O vacancies were 0.3 and 0.9 eV too high."}, "notes": ["Those differ slightly, which adds to the error of any difference between the runs, and can by itself fail a check.", "It is in a supercell of 96 atoms that repeats every 11.5 Å.", "In the compound the chemical potential of Ge is at most its element's, and wherever it is lower, the vacancy costs less by as much.", "Only the neutral defect was calculated, though in a crystal with a gap a charged one may cost less.", "The remaining notes are on the crystal's structure and ground state.", "The gap in r²SCAN is typically 20 to 30% too narrow, by our tests."], "structure": {"cell": {"a": 8.153, "c": 5.33}, "sites": [["Sr", "4e", 0.1651, 0.6651, 0.4932], ["Zn", "2a", 0, 0, 0], ["Ge", "4e", 0.3569, 0.8569, 0.0474], ["O", "2c", 0, 0.5, 0.8199], ["O", "4e", 0.3616, 0.8616, 0.7245], ["O", "8f", 0.082, 0.1787, 0.7931]], "relaxed_in": "r²SCAN", "starting_structure": "a measured one from the Crystallography Open Database"}, "values": {"formation_energy_with_its_atom_put_in_its_element_eV": 8.72, "the_same_with_no_atom_moved_eV": 11.6, "element_as": "Ge (space group Fd-3m)", "change_of_net_moment_muB": null}, "ground_state": {"method": "r²SCAN", "program": "dft", "energy_above_hull_meV_per_atom": 0, "magnetic_order": "none"}, "notes_on_the_results": {"notes": ["Relaxing moves the nearest atoms: 4 O by between 0.49 Å inwards and 0.64 Å outwards. That counts only the distance from the site, and the whole move is up to 2.05 Å. The distances that shorten by 0.4 Å or more, to under 3.6 Å, are 1 O–O from 3.01 to 1.32 Å, 1 O–Sr from 4.68 to 2.70 Å, 1 O–Zn from 3.48 to 2.78 Å, 1 O–Zn from 3.48 to 3.03 Å, 1 Ge–O from 4.65 to 3.33 Å, 1 Ge–O from 4.65 to 3.47 Å and 7 more, which may include new bonds.", "It has a moment of 2.00 μB. A state with another net moment lies 0.05 eV higher in a single point, but might come as low if it were relaxed, so its moment is unsure. The crystal's gap in r²SCAN is 3.77 eV, and the vacancy leaves 3.0 electrons in it, about 0.4 eV above the valence band, and 1.0 electrons in it, about 0.9 eV above the valence band, and 1.0 empty states in it, about 2.1 eV above the valence band, and 1.0 empty states in it, about 2.5 eV above the valence band. Further filled levels lie up to about 0.3 eV above the valence band.", "A learned potential (PET-OMat) gave DFT its first guess. It also pushed the atoms around this vacancy to look for other minima, and the lowest that it reached in that way led DFT to a higher form. Nine further starting structures for DFT had a new bond or two between the vacancy's anions, or one anion moved into the empty site. Those gave no clearly lower form. Each guess in which two O had paired was also relaxed with spin on them from its first step. That gave the lowest form. Such a search can miss a still lower form. Also relaxed: the same site from a pushed guess, 0.21 eV higher (its largest move is O's 1.96 Å, its shortest new contact is O–O at 1.42 Å and its highest filled level lies about 1.8 eV above the valence band); the same site from a starting structure with an anion in the empty site, 0.72 eV higher (its largest move is O's 1.73 Å, its shortest new contact is O–O at 1.43 Å and its highest filled level lies about 1.7 eV above the valence band); the same site from a starting structure with bonded anions, 1.14 eV higher (its largest move is O's 1.01 Å, its shortest new contact is O–O at 1.33 Å and its highest filled level lies about 1.3 eV above the valence band); the same site from a starting structure with bonded anions, 1.25 eV higher; the same site from a starting structure with bonded anions, 1.39 eV higher; the same site from a starting structure with bonded anions, 1.67 eV higher; the same site from the undistorted crystal, 2.28 eV higher. Part of that comparison is only on the relaxation's coarser k-points."]}, "run_times": {"this_property": ["The learned potential PET-OMat, relaxations of a supercell with a vacancy (95 atoms, 1 defect position): 1.9 min on 16 vCPUs (AMD EPYC).", "r²SCAN relaxation in a fixed cell, 17 runs (95 atoms, 9 k-points): from 82 s (9 steps) to 5.2 min (spin-polarised, 17 steps) on 16 vCPUs, summing to 45 min.", "r²SCAN single point, 25 runs (95 atoms): from 38 s (9 k-points) to 2.0 min (9 k-points, spin-polarised) on 16 vCPUs (AMD EPYC), summing to 31 min.", "r²SCAN single point, 2 runs (24 atoms): 16 s (36 k-points) and 21 s (64 k-points) on 4 vCPUs (AMD EPYC).", "r²SCAN single point, 2 runs (95 atoms, 9 k-points, spin-polarised): 4.3 to 7.7 min each on 16 vCPUs.", "r²SCAN relaxation in a fixed cell, 3 runs (9 k-points): from 71 s (96 atoms, 6 steps) to 12 min (95 atoms, spin-polarised, 13 steps) on 16 vCPUs (Intel Xeon), summing to 19 min.", "r²SCAN single point, 3 runs (95 atoms, 9 k-points, spin-polarised): 6.8 to 13 min each on 4 vCPUs (Intel Xeon), summing to 27 min.", "r²SCAN single point (95 atoms, 16 k-points, spin-polarised): 3.4 min on 16 vCPUs (Intel Xeon).", "Together these used 32 vCPU-hours.", "Its runs, timed or not, include those on the perfect crystal, but not any shared ones behind its element's energy."]}}